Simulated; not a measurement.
{"title": "N₂H₄(g) + CH₃* → N₂H₃* + CH₄(g), at a surface In atom on otherwise H-covered InN(0001)", "sort": "exchange with a surface group", "process": "epitaxy on InN from the vapour, or its doping, pretreatment or contamination", "equation": "N₂H₄(g) + CH₃* → N₂H₃* + CH₄(g)", "surface": "H-covered InN(0001): the face that ends in In. Three top atoms in four bear H, except at the reacting site. The site is two neighbouring top atoms (In and In), of which the first bears CH₃ and the second H. The step takes place at the first of those two atoms. In the equation, * marks a group on the surface.", "molecules": ["hydrazine"], "series": [{"series": "exchange with a surface group, as the reaction changes (crystal: InN; face: (0001); cover of the other sites: H; other atom's group: H; at a surface In atom, with one top atom in four uncovered)", "what_changes": "the reaction", "here": "N₂H₄(g) + CH₃* → N₂H₃* + CH₄(g)"}, {"series": "exchange with a surface group, as the crystal changes (reaction: N₂H₄(g) + CH₃* → N₂H₃* + CH₄(g); face: (0001); cover of the other sites: H; other atom's group: H)", "what_changes": "the crystal", "here": "InN, at a surface In atom, with one top atom in four uncovered"}], "method": {"slab": "The slab has 8 atomic layers, and was built at the bulk's r²SCAN+rVV10 lattice constants. Its lowest two layers are held, as is the underside's ending of H on three dangling bonds in four and BF₃ on the fourth. The top's reconstruction and cover were chosen, and weren't tested against others. For this record DFT relaxed all but the 45 held atoms of the slab's 129 (In₄₈B₃CH₂₀N₄₈F₉), in a periodic cell of 12.25 by 12.25 Å at 120° (1.30 nm²) that is 27.5 Å high.", "dft": "Plane-wave PAW DFT in our DFT code, with a cutoff of 570 eV (around which the plane waves fade out), a 2×2 mesh of k-points shifted from Γ by 0.5 and 0.5 of a step, Gaussian smearing of 0.02 eV and a dipole correction. Each gas is one molecule in a box, at the same cutoff. Structures were converged on r²SCAN+rVV10's own forces, to 0.03 eV/Å unless a doubt says otherwise, by our optimiser, in which a learned potential only chooses the next point. Each energy is then a single point with a search for lower electronic states, magnetic ones included. The values in HSE06-D3(BJ), rev-vdW-DF2 and RPBE are such single points on r²SCAN+rVV10's structures, and not those methods' own minima or saddles. RPBE has no dispersion term, so can put a state that dispersion binds, as it does a large adsorbed molecule, far too high.", "search": "Paths were searched with the potential PET-MAD (PET-MAD-S 1.6, learned from r²SCAN without spin), with D3(BJ) added. From 1 choice of reacting atoms it relaxed 106 poses with the bonds half made, tried to climb from 12 of them to saddles, and drove the bonds from 10 other starts, and found 22 paths, repeats included. 5 of the lowest paths were then tried in DFT. The record gives one that runs downhill from the gas if there is one, and otherwise the lowest, preferring those without side reactions. Each saddle has a negative curvature in DFT, and was followed down on both sides. A lower path, or another reaction altogether, may exist. Any barrier between the gas and the path's start wasn't searched for in DFT.", "zero_point_terms": "They are harmonic, from the vibrations of 14 atoms at and around the reacting bonds, with all the others held. Each is for r²SCAN+rVV10's own states, and needn't suit a method whose value is between others.", "warnings": "The optimiser's points go through the program's interface for dynamics, which can warn of a trajectory's energy whenever the search jumps to an unrelated structure. A real change of electronic state at a given structure shows against its single point, and is then listed as a doubt."}, "known_errors": ["This sort of step hasn't been checked against measurements. Where 17 of our saddles' energies from the gas were set against experiments, mostly for small molecules on silicon and metals, r²SCAN+rVV10 was off by 0.38 eV on average (70% of their mean size), and too low in 16. On the same structures the error was 0.30 eV (55%) in rev-vdW-DF2, 0.28 eV (51%) in RPBE.", "In 94 random steps of this kind, a second search with two to four times the tries found a path more than 0.1 eV lower, or one with no barrier, in 6, where barriers averaged 1.0 eV. Six slower ones hadn't ended, and neither search can find a mechanism that wasn't among its routes.", "On our structures, mostly of non-metals, VASP's single points repeated 133 of r²SCAN+rVV10's barriers to 0.008 eV on average (1% of their mean size), and 159 reaction energies to 0.012 eV (1%). A finer k-mesh moved such values by under 0.01 eV on average (under 1%), and by 0.17 eV at most.", "Energies are electronic ones, extrapolated to no smearing, with no zero-point, thermal or entropy terms and no spin–orbit coupling. They hold for this slab and coverage, and the slab's size wasn't varied for this case."], "doubts": ["Some of these results are doubtful; see the notes after them."], "reacting_bonds": {"site_and_mechanism": "the molecule's H atom bonds to the surface group's C atom, and the rest of the molecule stays on the surface", "bonds_to_form": ["H132–C126"], "bonds_to_break": ["N131–H132", "In6–C126"], "pairs_that_the_search_drew_together": ["N131–In6"]}, "outcome": "One saddle was found on the path.", "values": [{"quantity": "barrier", "definition": "The energy of the saddle less that of the path's start.", "eV": {"r²SCAN+rVV10": 1.34, "HSE06-D3(BJ)": 1.45, "rev-vdW-DF2": 1.28, "RPBE": 1.37}, "agreement": "The slab's 3 methods with dispersion span 0.17 eV, or 13% of r²SCAN+rVV10's value.", "zero_point_term_to_add_eV": {"r²SCAN+rVV10": -0.17}}, {"quantity": "saddle's energy from the gas", "definition": "The energy of the saddle less that of the reactants apart. It's negative where the saddle lies below the gas's level.", "eV": {"r²SCAN+rVV10": -0.34, "HSE06-D3(BJ)": -0.21, "rev-vdW-DF2": -0.18, "RPBE": 0.55}, "agreement": "The slab's 3 methods with dispersion agree on the sign, and span 0.16 eV, or 47% of r²SCAN+rVV10's value. RPBE, without dispersion, has the opposite sign to r²SCAN+rVV10.", "zero_point_term_to_add_eV": {"r²SCAN+rVV10": -0.08}}, {"quantity": "reverse barrier", "definition": "The energy of the saddle less that of the path's end.", "eV": {"r²SCAN+rVV10": 0.42, "HSE06-D3(BJ)": 0.33, "rev-vdW-DF2": 0.49, "RPBE": 0.59}, "agreement": "The slab's 3 methods with dispersion span 0.16 eV, or 38% of r²SCAN+rVV10's value.", "zero_point_term_to_add_eV": {"r²SCAN+rVV10": -0.08}}, {"quantity": "adsorption energy", "definition": "The energy of the path's start less that of the reactants apart. It's negative where the gas binds, before it reacts. Only places near the reacting sites were searched.", "eV": {"r²SCAN+rVV10": -1.68, "HSE06-D3(BJ)": -1.66, "rev-vdW-DF2": -1.46, "RPBE": -0.82}, "agreement": "The slab's 3 methods with dispersion agree on the sign, and span 0.22 eV, or 13% of r²SCAN+rVV10's value. RPBE, without dispersion, has the same sign as r²SCAN+rVV10.", "zero_point_term_to_add_eV": {"r²SCAN+rVV10": 0.09}}, {"quantity": "reaction energy", "definition": "The energy of the products apart less that of the reactants apart. It's negative where the step releases energy. The surface after was relaxed from this path's end, and may not be in its lowest form.", "eV": {"r²SCAN+rVV10": -0.58, "HSE06-D3(BJ)": -0.4, "rev-vdW-DF2": -0.47, "RPBE": -0.21}, "agreement": "The slab's 3 methods with dispersion agree on the sign, and span 0.18 eV, or 31% of r²SCAN+rVV10's value. RPBE, without dispersion, has the same sign as r²SCAN+rVV10.", "zero_point_term_to_add_eV": {"r²SCAN+rVV10": -0.05}}, {"quantity": "reaction energy to the lowest product found", "definition": "The same equation's energy, to the lowest product of a separate search over sites and conformers, which a learned potential proposed and DFT relaxed. No path to that product was calculated. This case's series take this value. In it In6 is bonded to N16, N17, N20 and N131; N131 is bonded to H133, N130, In6 and In1. It's also held by In3–N130.", "eV": {"r²SCAN+rVV10": -1.79, "HSE06-D3(BJ)": -1.61, "rev-vdW-DF2": -1.59, "RPBE": -1.21}, "agreement": "The slab's 3 methods with dispersion agree on the sign, and span 0.20 eV, or 11% of r²SCAN+rVV10's value. RPBE, without dispersion, has the same sign as r²SCAN+rVV10."}, {"quantity": "reaction energy before anything leaves", "definition": "The energy of the path's end less that of the reactants apart.", "eV": {"r²SCAN+rVV10": -0.76, "HSE06-D3(BJ)": -0.54, "rev-vdW-DF2": -0.66, "RPBE": -0.04}, "agreement": "The slab's 3 methods with dispersion agree on the sign, and span 0.22 eV, or 29% of r²SCAN+rVV10's value. RPBE, without dispersion, has the same sign as r²SCAN+rVV10.", "zero_point_term_to_add_eV": {"r²SCAN+rVV10": 0.0}}, {"quantity": "desorption energy of what leaves", "definition": "The energy of the products apart less that of the path's end. It includes the surface's relaxation afterwards, and no barrier to it was searched for.", "eV": {"r²SCAN+rVV10": 0.18, "HSE06-D3(BJ)": 0.14, "rev-vdW-DF2": 0.2, "RPBE": -0.18}, "agreement": "The slab's 3 methods with dispersion agree on the sign, and span 0.06 eV, or 33% of r²SCAN+rVV10's value. RPBE, without dispersion, has the opposite sign to r²SCAN+rVV10.", "zero_point_term_to_add_eV": {"r²SCAN+rVV10": -0.04}}], "rate_constants": {"about": "log₁₀ of rates in s⁻¹ over one saddle at one site, by harmonic transition-state theory. Each takes its method's energies, and r²SCAN+rVV10's quantum vibrations of the atoms that the zero-point terms cover, with those under 50 cm⁻¹ raised to that. The spread is that of the methods with dispersion. It isn't the whole error, since tunnelling, other paths, anharmonic motion and the other atoms' entropy are left out. None is given where a barrier is too low for the theory, or from a molecule that the method binds by under 3kT. They haven't been checked against measurements, and aren't rates of growth or etching.", "tables": [{"of": "From the gas over the saddle. It's for a free site and an ideal gas at 1 Torr, and holds while adsorbed molecules mostly desorb again. None is given where they would mostly fill the site.", "rates": [{"celsius": 400, "log10_per_second": {"r²SCAN+rVV10": null, "HSE06-D3(BJ)": null, "rev-vdW-DF2": 2.6, "RPBE": -2.9}}, {"celsius": 550, "log10_per_second": {"r²SCAN+rVV10": 3.3, "HSE06-D3(BJ)": 2.6, "rev-vdW-DF2": 2.3, "RPBE": -2.1}, "spread_in_decades": 1.0}, {"celsius": 700, "log10_per_second": {"r²SCAN+rVV10": 3.0, "HSE06-D3(BJ)": 2.4, "rev-vdW-DF2": 2.2, "RPBE": -1.6}, "spread_in_decades": 0.8}]}, {"of": "From the path's start over the saddle. The molecule can desorb instead, so this doesn't rank gases by how readily they react.", "rates": [{"celsius": 400, "log10_per_second": {"r²SCAN+rVV10": 3.5, "HSE06-D3(BJ)": 2.7, "rev-vdW-DF2": 3.9, "RPBE": 3.3}, "spread_in_decades": 1.2}, {"celsius": 550, "log10_per_second": {"r²SCAN+rVV10": 5.1, "HSE06-D3(BJ)": 4.4, "rev-vdW-DF2": 5.5, "RPBE": 5.0}, "spread_in_decades": 1.1}, {"celsius": 700, "log10_per_second": {"r²SCAN+rVV10": 6.3, "HSE06-D3(BJ)": 5.7, "rev-vdW-DF2": 6.6, "RPBE": 6.1}, "spread_in_decades": 0.9}]}]}, "notes": ["In HSE06-D3(BJ) the total moment of the surface after the step doesn't fit the number of electrons, since levels are partly filled over the k-points. A state with a gap may lie lower in that method."], "states": {"about": "All of these are r²SCAN+rVV10's, unless a key names another method. An atom's number is its place in the cell, and a bonded neighbour is any atom within about 1.3 times the sum of the covalent radii, which at a saddle can be a mere contact. Energies count from the surface before the step, with any arriving gas far away. An imaginary wavenumber is from DFT's curvature along a direction that the optimiser's model gave, so its size is a lower limit. Stiff vibrations are the harmonic ones above 1300 cm⁻¹, of the atoms around the reacting bonds alone. Atoms' moments are Hirshfeld's. A slab's gap and edges are those of the whole thin slab at its k-points, surface states and underside included, so they aren't the material's own. Those points omit Γ, so they can overstate even the slab's gap, and serve only to compare states. Where a molecule has no bound empty level, its LUMO is a state of its box. The dipole is the whole cell's, and is positive where its positive end is on top.", "in_order": [{"state": "the surface before the step", "is": "a minimum", "lengths_Å": {"In6–C126": 2.17}, "stiff_vibrations_per_cm": [1440, 1446, 3040, 3124, 3140], "bonded_neighbours_Å": {"In6": "C126 2.17, N17 2.19, N16 2.21, N20 2.21", "C126": "H129 1.09, H128 1.09, H127 1.09, In6 2.17"}, "bader_charges_e": {"In6": 1.44, "C126": -0.38}, "gap_eV": {"r²SCAN+rVV10": 1.37, "HSE06-D3(BJ)": 1.99}, "band_edges_from_the_vacuum_eV": {"r²SCAN+rVV10": {"highest_filled": -6.52, "lowest_empty": -5.15}, "HSE06-D3(BJ)": {"highest_filled": -6.97, "lowest_empty": -4.98}}, "dipole_e_Å": 0.85}, {"state": "the arriving gas", "is": "a molecule of N₂H₄", "lengths_Å": {"N131–H132": 1.01}, "stiff_vibrations_per_cm": [1305, 1338, 1673, 1688, 3439, 3453, 3548, 3554], "bonded_neighbours_Å": {"N131": "H132 1.01, H133 1.02, N130 1.43", "H132": "N131 1.01"}, "bader_charges_e": {"N131": -0.69, "H132": 0.35}, "homo_lumo_gap_eV": {"r²SCAN+rVV10": 5.76, "HSE06-D3(BJ)": 6.3}}, {"state": "the path's start", "is": "a minimum", "energy_eV": -1.68, "lengths_Å": {"H132–C126": 2.75, "N131–H132": 1.02, "In6–C126": 2.18, "N131–In6": 4.06}, "bonded_neighbours_Å": {"In6": "C126 2.18, N17 2.19, N20 2.20, N16 2.21", "C126": "H128 1.09, H127 1.09, H129 1.09, In6 2.18", "N131": "H132 1.02, H133 1.02, N130 1.46, In10 2.30", "H132": "N131 1.02"}, "bader_charges_e": {"In6": 1.44, "C126": -0.39, "N131": -0.8, "H132": 0.41, "sum over the atoms from the gas": 0.12}, "gap_eV": {"r²SCAN+rVV10": 1.39, "HSE06-D3(BJ)": 2.01}, "dipole_e_Å": 1.06, "other_bonds_since_the_reactants": "In10–N131 formed"}, {"state": "the saddle", "is": "a saddle", "energy_eV": -0.34, "lengths_Å": {"H132–C126": 1.33, "N131–H132": 1.47, "In6–C126": 2.39, "N131–In6": 3.45}, "angles_deg": {"N131–H132–C126": 161, "In6–C126–H132": 74}, "imaginary_wavenumber_per_cm": 1175, "bonded_neighbours_Å": {"In6": "N20 2.13, N17 2.14, N16 2.17, C126 2.39", "C126": "H127 1.09, H128 1.10, H129 1.10, H132 1.33, In6 2.39", "N131": "H133 1.02, N130 1.44, In10 2.17", "H132": "C126 1.33"}, "bader_charges_e": {"In6": 1.55, "C126": -0.46, "N131": -0.84, "H132": 0.34}, "gap_eV": {"r²SCAN+rVV10": 0.81, "HSE06-D3(BJ)": 1.44}, "dipole_e_Å": 1.03, "other_bonds_since_the_reactants": "In10–N131 formed"}, {"state": "the path's end", "is": "a minimum", "energy_eV": -0.76, "lengths_Å": {"H132–C126": 1.1, "N131–H132": 2.42, "In6–C126": 2.82, "N131–In6": 4.19}, "bonded_neighbours_Å": {"In6": "N20 2.10, N17 2.11, N16 2.13", "C126": "H129 1.09, H127 1.09, H128 1.09, H132 1.10", "N131": "H133 1.02, N130 1.40, In10 2.15", "H132": "C126 1.10"}, "bader_charges_e": {"In6": 1.52, "C126": -0.11, "N131": -0.77, "H132": 0.05}, "gap_eV": {"r²SCAN+rVV10": 0.05, "HSE06-D3(BJ)": 0.25}, "dipole_e_Å": 1.12, "other_bonds_since_the_reactants": "In10–N131 formed"}, {"state": "the surface after the step", "is": "a minimum", "lengths_Å": {"N131–In6": 4.44}, "stiff_vibrations_per_cm": [1347, 1492, 1675, 3336, 3459, 3568], "bonded_neighbours_Å": {"In6": "N17 2.10, N20 2.10, N16 2.11", "N131": "H133 1.02, N130 1.32, In10 2.24"}, "bader_charges_e": {"In6": 1.44, "N131": -0.6}, "moments_muB": {"cell": 1.0, "N131": 0.49, "N130": 0.37}, "gap_eV": {"r²SCAN+rVV10": 0.0, "HSE06-D3(BJ)": 0.0}, "dipole_e_Å": 1.66, "other_bonds_since_the_reactants": "In10–N131 formed"}, {"state": "the leaving gas", "is": "a molecule of CH₄", "lengths_Å": {"H132–C126": 1.09}, "bonded_neighbours_Å": {"C126": "H128 1.09, H132 1.09, H129 1.09, H127 1.09", "H132": "C126 1.09"}, "bader_charges_e": {"C126": 0.02, "H132": -0.01}, "homo_lumo_gap_eV": {"r²SCAN+rVV10": 9.73, "HSE06-D3(BJ)": 10.18}}]}, "structures": {"about": "Positions in Å of the reacting groups and the atoms that hold them, with the vacuum along +z. The slab is periodic in its plane, so two bonded atoms may be printed a cell apart. The minima and saddles are r²SCAN+rVV10's.", "the path's start": "In6 4.07 3.55 17.40; In10 4.07 7.07 17.12; N16 5.13 1.80 16.56; N17 2.04 3.53 16.57; N20 5.11 5.29 16.57; C126 4.07 3.53 19.58; H127 3.10 3.85 19.96; H128 4.26 2.51 19.93; H129 4.86 4.16 19.97; N130 4.90 7.31 20.31; N131 3.79 7.07 19.40; H132 3.37 6.19 19.69; H133 3.07 7.77 19.63; H134 5.64 6.67 20.03; H135 5.26 8.24 20.08", "the saddle": "In6 4.08 3.61 17.20; In10 4.07 7.08 17.23; N16 5.12 1.81 16.59; N17 2.03 3.54 16.58; N20 5.15 5.32 16.52; C126 4.08 3.63 19.59; H127 3.14 3.10 19.72; H128 4.91 2.92 19.46; H129 4.32 4.08 20.57; N130 4.82 6.67 20.34; N131 3.90 6.36 19.27; H132 3.98 4.90 19.21; H133 2.97 6.56 19.64; H134 5.73 6.31 20.06; H135 4.92 7.67 20.44", "the path's end": "In6 4.07 3.57 16.98; In10 4.06 7.11 17.27; N16 5.14 1.78 16.57; N17 2.01 3.54 16.57; N20 5.13 5.34 16.56; C126 4.07 3.51 19.80; H127 3.18 2.94 19.52; H128 4.99 3.03 19.46; H129 4.11 3.52 20.89; N130 4.85 7.49 20.29; N131 3.89 6.98 19.41; H132 3.99 4.56 19.49; H133 2.99 7.37 19.68; H134 5.75 7.05 20.12; H135 4.94 8.50 20.27"}, "notes_on_the_results": {"doubts": ["In the surface after the step the total moment doesn't fit the number of electrons, since levels are partly filled. That is no true spin state of one reacting site.", "In the lowest product the cover has rearranged too: In5–H125 formed, and In3–H125 parted. The equation doesn't show that, and its energy includes it."]}, "run_times": ["relaxations with the learned potential PET-MAD and D3(BJ) (129 atoms): 36 s on 8 vCPUs (AMD EPYC).", "search for the step's paths with the learned potential PET-MAD and D3(BJ), 2 runs (135 atoms): 824 to 1,815 s each on 16 vCPUs (AMD EPYC, Intel Xeon).", "r²SCAN+rVV10 relaxation in our DFT code, with the learned potential PET-MAD choosing the steps, 8 runs (129 to 135 atoms): 84 to 943 s each on 16 vCPUs (AMD EPYC, Intel Xeon, Intel Xeon 6975P-C).", "r²SCAN+rVV10 single point in our DFT code, with a search for lower electronic states, 11 runs (129 to 135 atoms): 158 to 1,769 s each on 16 vCPUs (AMD EPYC, AMD EPYC 9755, Intel Xeon, Intel Xeon 6975P-C).", "r²SCAN+rVV10 relaxation of a molecule in our DFT code, with the learned potential PET-MAD choosing the steps, 2 runs (5 to 6 atoms): 15 to 53 s each on 8 vCPUs (AMD EPYC, Intel Xeon).", "r²SCAN+rVV10 single point of a molecule in our DFT code, with a search for lower electronic states, 2 runs (5 to 6 atoms): 13 to 29 s each on 8 vCPUs (AMD EPYC, AMD EPYC 9755).", "r²SCAN+rVV10 search for saddles and their ends in our DFT code, with the learned potential PET-MAD choosing the steps (135 atoms): 2,307 s on 16 vCPUs (AMD EPYC).", "search for the lowest product with the learned potential PET-MAD and D3(BJ), 2 runs (135 atoms): 245 to 280 s each on 16 vCPUs (AMD EPYC).", "rev-vdW-DF2 single point in our DFT code, with a search for lower electronic states, 2 runs (129 to 130 atoms): 116 to 409 s each on 16 vCPUs (AMD EPYC, Intel Xeon).", "RPBE single point in our DFT code, with a search for lower electronic states, 2 runs (129 to 130 atoms): 162 to 167 s each on 16 vCPUs (Intel Xeon).", "HSE06-D3(BJ) single point in our DFT code, with a search for lower electronic states (130 atoms): 32 s on one H100.", "ωB97M-V single point in our DFT code, with a search for lower electronic states (130 atoms): 81 s on one H100.", "rev-vdW-DF2 single point of a molecule in our DFT code, with a search for lower electronic states, 2 runs (5 to 6 atoms): 20 to 37 s each on 8 vCPUs (AMD EPYC 9755, Intel Xeon).", "RPBE single point of a molecule in our DFT code, with a search for lower electronic states, 2 runs (5 to 6 atoms): 9 to 21 s each on 8 vCPUs (Intel Xeon).", "HSE06-D3(BJ) single point of a molecule in our DFT code, with a search for lower electronic states, 2 runs (5 to 6 atoms): 14 to 41 s each on 8 vCPUs (AMD EPYC 9755, Intel Xeon).", "HSE06-D3(BJ) single point in our DFT code, with a search for lower electronic states (129 atoms): 1,217 s on 16 vCPUs (AMD EPYC).", "rev-vdW-DF2 single points on 4 structures in our DFT code, with a search for lower electronic states (135 atoms): 1,562 s on 16 vCPUs (Intel Xeon 6975P-C).", "RPBE single points on 4 structures in our DFT code, with a search for lower electronic states (135 atoms): 1,362 s on 16 vCPUs (Intel Xeon 6975P-C).", "HSE06-D3(BJ) single points on 4 structures in our DFT code, with a search for lower electronic states (135 atoms): 150 s on one H100.", "r²SCAN+rVV10 force constants by finite differences in our DFT code, 5 runs (129 to 135 atoms): 1,489 to 5,362 s each on 16 vCPUs (AMD EPYC, Intel Xeon).", "r²SCAN+rVV10 force constants by finite differences in our DFT code, 2 runs (5 to 6 atoms): 91 to 208 s each on 8 vCPUs (AMD EPYC 9755)."]}